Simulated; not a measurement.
{"formula": "CrF3·3H2O", "space_group": "R3m", "property": "relaxed structure and formation energy", "method": {"name": "r²SCAN+U+rVV10 (U = 1 eV on Cr)", "program": "dft", "known_error": "On molecular and organic crystals with hydrogen in our tests, none with a Hubbard U, it put 14 formation energies 0.1 eV per atom below their measured enthalpies, and made volumes 5% too small, on average. Its competing phases and elements may have used any of our builds. Put on one zero, their energies agreed within 0.13 meV per atom in nine of ten, but about one magnetic run in fifty ended in another state."}, "notes": ["A learned potential took the relaxation's first steps, and DFT finished it. No distortion of lower symmetry was looked for, except any that an order of spins or orbitals brings, so the crystal may be unstable against one.", "The hull is built from a list of measured and predicted phases of these elements, in the same method. Most of those were relaxed by a learned potential and then loosely by DFT, which in a few left the potential's cell as it was.", "The energies of the metals with a U, and of O₂, F₂ and Cl₂, each have a shift that is fitted to measured formation enthalpies.", "In our tests on fluorides of Cr and Co, the method favoured the metal's higher valence by about 0.2 eV per metal atom, which bears on the energy above the hull.", "The formation energy leaves out zero-point energy, which matters with so much hydrogen.", "The formation energy is relative to Cr's fitted energy, O₂'s fitted energy, H₂ molecules and F₂'s fitted energy.", "Our list of phases has no other structure of this formula, so none was compared.", "In our tests on oxides, the gap in r²SCAN with a U missed measured ones by 0.5 eV on average, and was about as often too wide as too narrow.", "r²SCAN+U+rVV10 can choose the wrong magnetic order, or give one to a crystal that really has none."], "caution": "Some of these results are doubtful; see the notes after them.", "structure": {"cell": {"a": 7.209, "c": 7.532}, "sites": [["Cr", "3a", 0, 0, 0], ["O", "9b", 0.1281, 0.8719, 0.1559], ["H", "18c", 0.0601, 0.3452, 0.1657], ["F", "9b", 0.2069, 0.7931, 0.5259]], "relaxed_in": "r²SCAN+U+rVV10 (U = 1 eV on Cr)", "before_relaxation": {"source": "a guess, made by putting other elements into another crystal's structure, and relaxing or resizing it with learned potentials", "space_group": "R3m", "cell": {"a": 7.174, "c": 8.427}, "sites": [["Cr", "3a", 0, 0, 0], ["O", "9b", 0.1297, 0.8703, 0.1366], ["H", "18c", 0.0556, 0.3395, 0.1645], ["F", "9b", 0.2051, 0.7949, 0.5416]]}}, "values": {"formation_energy_eV_per_atom": -1.712, "energy_above_hull_meV_per_atom": 0, "band_gap_eV": 3.97, "gap_is_direct": false, "least_direct_gap_eV": 4.11, "density_g_per_cm3": 2.4, "volume_Å3_per_atom": 8.69, "magnetic_order": "ferromagnetic", "kind_of_order_is_decided_in_this_method": false, "net_moment_μB_per_formula_unit": 3.0, "dimensions_of_bonding": 0, "is_polar": true, "nearest_neighbours_Å": {"O–H": 0.99, "H–F": 1.61, "Cr–F": 1.9}, "neighbours": {"Cr": "3 F at 1.90 Å and 3 O at 1.98 Å [CrF₃O₃ octahedron]", "O": "2 H at 0.99 Å (111° apart) and 1 Cr at 1.98 Å", "H": "1 O at 0.99 Å, facing 1 F at 1.61 Å (O–H···F 172°)", "F": "2 H at 1.61 Å (bonded to other atoms) and 1 Cr at 1.90 Å"}, "lowest_mixture_of_other_formulas": [{"formula": "CrF3·2H2O", "space_group": "P2_1/c", "share_of_atoms": 0.769, "formation_energy_eV_per_atom": -1.9, "structure_is_by_analogy": true}, {"formula": "H2O", "space_group": "R-3", "share_of_atoms": 0.231, "formation_energy_eV_per_atom": -1.085, "structure_is_from": "the Materials Project"}], "energy_above_that_mixture_meV_per_atom": 0}, "measured": ["Measured on CrF3(H2O)3 (hexagonal, R-3m): density 2.2 g/cm³.", "Measured on CrF3(H2O)3 (phase not stated): density 2.2 g/cm³ (298 K)."], "notes_on_the_results": {"notes": ["The lowest orders that were compared lie within 1 meV per magnetic atom of each other, so in this method the crystal would order only below about 10 K, if at all, unless other pairs of spins couple more strongly.", "The strongest bonds, judged by their lengths, form separate CrO₃H₆F₃ groups, and the shortest contact between those is H–F at 1.61 Å. Between atoms other than H it is O–F at 2.59 Å.", "The magnetic order is undecided, since the lowest states are too close to rank with confidence.", "Occupations of the d shells' natural orbitals, out of 1 for each spin, with U = 1 eV on Cr: Cr, majority 0.98 × 2, 0.97, 0.26 × 2 and minority 0.21 × 2, 0.09, 0.07 × 2.", "The band gap is indirect, from Γ to the zone-boundary point k = (0.5, 0.5, 0). Both edges of the gap belong to the majority spin. The least direct gap within one spin lies at the zone-boundary point k = (0.5, 0.5, 0). Here k is in the reciprocal axes of the conventional cell."]}, "run_times": {"relaxation_and_ground_state": ["The learned potential PET-OMat, first guess at the structure, which DFT may not use (13 atoms): 5 s on 4 vCPUs (AMD EPYC).", "r²SCAN+U+rVV10 single point, 7 runs: from 7 s (13 atoms, 108 k-points, light settings) to 16 s (13 atoms, 256 k-points, spin-polarised, light settings) on 4 vCPUs (Intel Xeon), summing to 85 s.", "r²SCAN+U+rVV10 single point, 6 runs (spin-polarised, light settings): from 7 s (26 atoms, 64 k-points) to 21 s (26 atoms, 128 k-points) on 16 vCPUs (Intel Xeon), summing to 86 s.", "r²SCAN+U+rVV10 relaxation, 8 runs (spin-polarised): from 9 s (13 atoms, 108 k-points, 2 steps) to 30 s (26 atoms, 48 k-points, 10 steps) on 16 vCPUs (Intel Xeon), summing to 2.4 min.", "r²SCAN+U+rVV10 single point with band energies, 2 runs (13 atoms, 432 k-points, spin-polarised): 14 s (bands at 23 k-points) and 15 s (bands at 82 k-points) on 16 vCPUs (Intel Xeon).", "Together these used 74 vCPU-minutes."]}}